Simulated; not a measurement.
{"formula": "MoO3", "space_group": "P2_1/m", "property": "effective masses", "method": {"name": "r²SCAN+rVV10 without spin–orbit coupling or phonons, as the bare bands' conductivity masses, averaged over each edge's carriers at 300 K", "program": "The DFT code and BoltzTraP2 26.3.1", "known_error": "In our tests against HSE06 with spin–orbit coupling, r²SCAN's mean masses were 8% off for the electrons of 12 semiconductors and 13% off for the holes of nine, which were mostly too light."}, "notes": ["The layers lie in the ab plane.", "A carrier's mass is the harmonic mean over directions.", "The distance to the next band is the least at one k-point, among the states within 0.1 eV of the edge.", "Values are capped at 50 mₑ. A heavier mass is only rough, and the interpolation's noise can make it far too light.", "Coordinates of k are in the reciprocal axes of the conventional cell.", "The remaining notes are on the crystal's structure and ground state.", "The gap in r²SCAN+rVV10 is typically 20 to 30% too narrow, by our tests."], "caution": "The crystal's structure or ground state is in some doubt; see the notes after the results.", "structure": {"cell": {"a": 3.906, "b": 3.677, "c": 7.077, "beta": 103.55}, "sites": [["Mo", "2e", 0.1672, 0.25, 0.2102], ["O", "2e", 0.2275, 0.25, 0.4517], ["O", "2e", 0.5961, 0.25, 0.1778], ["O", "2e", 0.9438, 0.25, 0.8674]], "relaxed_in": "r²SCAN+rVV10", "starting_structure": "a calculated one from the Materials Project"}, "values": {"electron_mass_mₑ": 1.1, "electron_masses_by_direction_mₑ": {"along a": 0.6, "along b": 0.91, "normal to the ab plane": "over 50"}, "electron_mass_within_layers_mₑ": 0.73, "electron_density_of_states_mass_mₑ": 2.6, "effective_density_of_conduction_states_at_300_K_per_cm3": 1.1e+20, "conduction_bottom_at": "zone-boundary point k = (0, 0, 0.5)", "distance_to_the_next_conduction_band_eV": 0.05, "hole_mass_mₑ": 1.8, "hole_masses_by_direction_mₑ": {"along a": 0.91, "along b": 1.7, "normal to the ab plane": "over 50"}, "hole_mass_within_layers_mₑ": 1.2, "hole_density_of_states_mass_mₑ": 5.6, "effective_density_of_valence_states_at_300_K_per_cm3": 3.3e+20, "valence_top_at": "zone-boundary point k = (0.5, 0.5, 0)", "distance_to_the_next_valence_band_eV": 0.0}, "ground_state": {"method": "r²SCAN+rVV10", "program": "dft", "energy_above_hull_meV_per_atom": 24, "magnetic_order": "none"}, "notes_on_the_results": {"notes": ["Electrons, whose edge lies at the zone-boundary point k = (0, 0, 0.5): 0.60 mₑ along a, 0.91 along b and 230 normal to the ab plane, with a harmonic mean of 1.09. Within the layers the mass runs from 0.60 mₑ along a to 0.91 along b, with a harmonic mean of 0.73. Their density-of-states mass, with all bands and valleys, is 2.62 mₑ. At the edge's own wavevector, the next band lies 0.08 eV higher. Among the states within 0.1 eV of the edge, that vertical distance falls to about 0.05 eV.", "Holes, whose edge lies at the zone-boundary point k = (0.5, 0.5, 0): 0.91 mₑ along a, 1.71 along b and 110 normal to the ab plane, with a harmonic mean of 1.77. Within the layers the mass runs from 0.91 mₑ along a to 1.71 along b, with a harmonic mean of 1.19. Their density-of-states mass, with all bands and valleys, is 5.56 mₑ. Two bands meet at the edge.", "The remaining notes are on the crystal's structure and ground state.", "The crystal lies 24 meV per atom above another structure of this formula, in space group P2_1/c."]}, "run_times": {"this_property": ["r²SCAN+rVV10 single point with band energies, 2 runs (8 atoms, 90 k-points): 7 s (bands at 1 k-point) and 17 s (bands at 158 k-points) on 4 vCPUs.", "r²SCAN+rVV10 single point with band energies, 4 runs (8 atoms, 90 k-points): from 5 s (bands at 320 k-points) to 10 s (bands at 291 k-points) on 16 vCPUs, summing to 30 s.", "BoltzTraP2, band interpolation and Boltzmann transport (8 atoms, 6 bands, 667 irreducible k-points): 11 s on 4 vCPUs (AMD EPYC).", "Together these used 10 vCPU-minutes."]}}